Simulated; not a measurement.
{"fragment": "I", "formula": "I", "covered_by": "(EtCp)*, 5 in the cell, or 3.4 a nm²", "abbreviations": {"EtCp": "ethylcyclopentadienyl, C7H9"}, "face": "CoSi₂(111)", "about": "Part of a network of reactions for the thermal atomic layer deposition of CoSi2 on itself. The slab was cut from the crystal at rev-vdW-DF2's lattice (a = 5.349 Å), and is 10.7 Å thick, with its lowest 50% of atoms held and Si outermost. In rev-vdW-DF2 it had the lowest surface energy of 18 endings of 9 low-index faces that aren't polar, each in its smallest cell, at chemical potentials midway between those of the film's equilibria with its two neighbouring solids. In rev-vdW-DF2's tests of this slab with Cl, CO and an adatom, a finer k-mesh than the energies' moved an energy of adsorption by up to 0.02 eV (1.6%), a wider cell (where the site was the same) by 0.01 eV (1.2%), and more held layers by 0.09 eV (7.5%), where the percentages are of those energies' mean size.", "method": "Plane-wave PAW DFT in our DFT code. rev-vdW-DF2 made the structures and vibrations, from starts that learned potentials proposed, and r²SCAN+rVV10, optB88-vdW and RPBE are single points on those structures. optB88-vdW is close kin to rev-vdW-DF2, so their agreement shows little. RPBE has no dispersion, so it binds large fragments too weakly, to the slab and to each other. A star marks what is adsorbed. Energies are electronic, with no zero-point energy unless they say so. PET-MAD ran with D3 dispersion. The slab is Co48Si96, with its lowest 72 atoms held, in a cell of 1.49 nm² by 30 Å, with a dipole correction. Its k-mesh is 2×2 shifted for structures and 3×3 shifted for energies, which are extrapolated from a Gaussian smearing of 0.2 eV. Each energy had a search for lower electronic states. rev-vdW-DF2's also tested for a magnet, and the other methods have spin only where it found one. In a bond or a structure the slab's atoms are marked (s) and the layer's (l), and z is from the slab's highest atom under the layer alone. Atoms count as bonded within 1.22 times the sum of their covalent radii plus 0.1 Å, and hollows of different stacking aren't told apart. Wavenumbers are with the slab held still, so by the reduced mass the stretch of a bond to one of its atoms is too low, by up to about half where that atom is much the lighter. The layer is held still too, so the stretch of a heavy atom's bond to one of its light atoms can be several times too low. The layer's copies are spectators, and whatever the equation names is added to them. Every structure has that same count, which stay whole on the slab but are arranged anew, and its energy is taken against the layer alone, as its own search arranged it, which needn't be the lowest way. What is added can squeeze the spectators into the rest of a small cell, which can cost more than on a wide face at this coverage. Only a metal atom that is added, bare or in a complex, may bond to spectators, and not if one of its ligands is their like. Any other bond to one counts as another species, and so as another step. Whether such a layer would form, or last at a process's temperature, isn't tested here.", "the_layer_alone_in_rev-vdW-DF2": {"copies_by_their_bonds": {"C to 1 Co and 1 Si (×2); C to 1 Si": 1, "C to 1 Co and 1 Si; C to 1 Si (×2)": 1, "C to 1 Co; C to 1 Co and 1 Si; C to 1 Si": 1, "C to 1 Co; C to 1 Si (×2)": 1, "C to 1 Si": 1}}, "known_errors": ["Against 9 binding energies of H, O and small molecules on Ru, Rh and Ir, derived from measurements, the mean absolute error was 0.33 eV (29% of the mean size) in rev-vdW-DF2, 0.49 (43%) in r²SCAN+rVV10, 0.33 (29%) in optB88-vdW and 0.29 (25%) in RPBE. In rev-vdW-DF2, all of them were too strong. RPBE's error is mostly that of NH₃ and two alkanes, which it binds too weakly or not at all. In rev-vdW-DF2, 7 differences between them of over 0.2 eV (0.61 on average) were 25% off, and 100% had the right sign. So rev-vdW-DF2 missed our pass mark (0.2 eV and 25%, with differences under 50% off and 85% right in sign). Trends between faces are barely tested. No measured case had a halogen, a precursor or a large ligand, or was on Mo or a compound.", "That check is of clean faces. Among spectators only two values were checked, water's binding among O on Ru and CO's barrier to burning among O on Rh (with 0.44 of a layer, against the measured 0.5), and the mean absolute error was 0.18 eV (20% of the mean size) in rev-vdW-DF2, 0.33 (37%) in r²SCAN+rVV10, 0.18 (21%) in optB88-vdW and 0.27 (30%) in RPBE. These are too few for a pass.", "A lower arrangement may exist. A fragment that is no step's reactant has seldom had such a start.", "Of 161 random states and tops on covered faces, a search twice as long from another seed found one lower by over 0.1 eV for 29 (18%), by 1.12 eV at most, and only a higher one for 25. It found one for 1 of the 2 that had none.", "In 14 random cases with no spin in the narrower cells, VASP's r²SCAN+rVV10 gave the saddles' heights over their two ends within 0.008 eV of this program's on average (1.0% of their mean size), and 0.04 eV at worst."], "search": "The learned potential PET-MAD relaxed 68 starts, and then 64 changes to the lowest. Some were set aside, as a spectator rose out of contact with the slab (6 starts); two spectators came within bonding distance (2 starts). Another learned potential relaxed the lowest again. DFT relaxed 4 of the proposed structures.", "reaction": "I(g) → I*", "its_energy_eV": {"covered": {"rev-vdW-DF2": -2.33, "r²SCAN+rVV10": -2.35, "optB88-vdW": -2.41, "RPBE": -1.98, "range": "0.43 eV, 19% of their mean size (0.08 eV without RPBE)", "signs": "agree"}, "clean": {"rev-vdW-DF2": -2.52, "r²SCAN+rVV10": -2.64, "optB88-vdW": -2.46, "RPBE": -1.97}}, "rise_from_the_clean_face_eV": {"rev-vdW-DF2": 0.18, "r²SCAN+rVV10": 0.29, "optB88-vdW": 0.05, "RPBE": -0.01, "range": "0.30 eV, 226% of their mean size (0.24 eV without RPBE)", "signs": "too near zero to tell"}, "in_rev-vdW-DF2": {"bonded": "I to 1 Co and 1 Si", "bonded_on_the_clean_face": "I to 1 Co and 1 Si", "bonds_to_the_slab_Å": {"I1–Co(s)": [2.7], "I1–Si(s)": [2.89]}, "bader_charge_e": -0.31, "work_function_eV": {"the_layer_alone": 3.71, "with_it": 3.87}, "wavenumbers_cm-1": "38 53 102", "to_the_nearest_spectators_Å": ["I1–H(l) 2.79", "I1–H(l) 3.00", "I1–H(l) 3.53"], "structure_Å": "I1 0.00 0.00 1.92; Co(s) 0.36 0.18 -0.75; Si(s) -1.93 0.20 -0.22; H(l) 2.77 0.03 1.55; H(l) -2.21 1.88 2.68; H(l) -2.04 -2.86 2.31"}, "notes": ["Some of the clean face's values are from a cell of another width."], "run_times": ["a search for a fragment's layers with the learned potential PET-MAD (272 atoms): 11,290 s on 16 vCPUs (AMD EPYC).", "anneals by molecular dynamics, and relaxations with a learned potential, and not DFT (224 atoms): 123 s on one shared H100.", "relaxations with a learned potential, and not DFT, 2 runs (224 to 225 atoms): 2 to 4 s each on one shared H100.", "rev-vdW-DF2 relaxation of a slab in our DFT code, 9 runs (224 to 225 atoms): 274 to 1,365 s each on 16 vCPUs (AMD EPYC, Intel Xeon).", "rev-vdW-DF2 single point on a slab in our DFT code, with a search for lower electronic states, 3 runs (224 to 225 atoms): 294 to 541 s each on 32 vCPUs (AMD EPYC, Intel Xeon).", "a search for a fragment's poses with the learned potential PET-MAD (145 atoms): 114 s on 16 vCPUs (Intel Xeon).", "a search for a fragment's poses among spectators with the learned potential PET-MAD (225 atoms): 2,201 s on 16 vCPUs (Intel Xeon).", "r²SCAN+rVV10 single point on a slab in our DFT code, with a search for lower electronic states, 2 runs (224 to 225 atoms): 214 to 232 s each on 32 vCPUs (AMD EPYC).", "optB88-vdW single point on a slab in our DFT code, with a search for lower electronic states, 2 runs (224 to 225 atoms): 67 to 71 s each on 32 vCPUs (AMD EPYC).", "RPBE single point on a slab in our DFT code, with a search for lower electronic states, 2 runs (224 to 225 atoms): 40 to 51 s each on 32 vCPUs (AMD EPYC).", "rev-vdW-DF2 single point on a slab in our DFT code, with a search for lower electronic states (224 atoms): 77 s on 16 vCPUs (Intel Xeon).", "rev-vdW-DF2 force constants of an adsorbate by finite differences in our DFT code (225 atoms): 208 s on 16 vCPUs (AMD EPYC)."]}